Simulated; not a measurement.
{"formula": "CsNa2NpF6", "space_group": "R3", "property": "relaxed structure and formation energy", "method": {"name": "r²SCAN", "program": "dft", "known_error": "On compounds of Pa to Cm in our tests, with or without rVV10, it missed over 50 measured formation enthalpies by 0.07 to 0.08 eV per atom and 147 volumes by 2.2% on average."}, "notes": ["A learned potential took the relaxation's first steps, and DFT finished it. No distortion of lower symmetry was looked for, except any that an order of spins or orbitals brings, so the crystal may be unstable against one.", "The values with spin–orbit coupling rest on a further run, with no atom moved and the spins started along c. All the others leave it out. With Pa to Cm we haven't tested the coupling's effect on the formation energy against measurement, and it can differ much between functionals and between programs.", "The hull is built from a list of measured and predicted phases of these elements, in the same method. Most of those were relaxed by a learned potential and then loosely by DFT, which in a few left the potential's cell as it was.", "In our tests the cohesive energies of Th to Cm missed by up to 1 eV per atom.", "A label such as Na1 counts that element's sites, in the structure's order.", "The formation energy is relative to bcc Cs, bcc Na, α-Np and F₂ molecules.", "Our list of phases has no other structure of this formula, so none was compared.", "A partly filled 5f shell has several states in r²SCAN, and a calculation can end in one that is up to 0.1 eV per atom above the lowest, with another gap and another ranking of the magnetic orders.", "The moments on neptunium are the spins alone, without the orbital moment, which opposes the spin and is usually as large or larger. The real moments on neptunium, and their order, may be quite different, or they may vanish.", "Neptunium has no stable isotope, so this crystal is radioactive.", "With spin–orbit coupling a gap in r²SCAN is usually too narrow, so it needn't be nearer the real one than the gap without.", "r²SCAN can choose the wrong magnetic order, or give one to a crystal that really has none."], "caution": "Some of these results are doubtful; see the notes after them.", "values": {"formation_energy_eV_per_atom": -3.378, "energy_above_hull_meV_per_atom": 62, "cohesive_energy_eV_per_atom": 4.62, "band_gap_eV": 1.85, "gap_is_direct": false, "least_direct_gap_eV": 1.9, "density_g_per_cm3": 5.1, "volume_Å3_per_atom": 17.25, "magnetic_order": "ferromagnetic", "kind_of_order_is_decided_in_this_method": false, "net_moment_μB_per_formula_unit": 4.0, "formation_energy_with_spin_orbit_eV_per_atom": -3.355, "band_gap_with_spin_orbit_eV": 1.68, "dimensions_of_bonding": 3, "is_polar": true, "nearest_neighbours_Å": {"Na–F": 2.24, "Np–F": 2.31, "Cs–F": 2.93}, "neighbours": {"Cs": "12 F at 2.93 to 3.52 Å", "Na1": "6 F (3 at 2.24 and 3 at 2.39 Å) [NaF₆ octahedron, angles 73 to 99°]", "Na2": "6 F (3 at 2.30 and 3 at 2.33 Å)", "Np": "6 F (3 at 2.31 and 3 at 2.33 Å)", "F1": "2 Na at 2.30 and 2.39 Å, 1 Np at 2.31 Å and 2 Cs at 3.11 and 3.52 Å", "F2": "2 Na at 2.24 and 2.33 Å, 1 Np at 2.33 Å and 2 Cs at 2.93 and 3.27 Å"}, "shortest_distances_of_other_pairs_Å": {"Na–Np": 3.39, "Cs–Na": 3.74}, "lowest_mixture_of_other_formulas": [{"formula": "NaF", "space_group": "Fm-3m", "share_of_atoms": 0.4, "formation_energy_eV_per_atom": -2.951, "structure_is_from": "the Materials Project"}, {"formula": "NpF3", "space_group": "P6_3cm", "share_of_atoms": 0.4, "formation_energy_eV_per_atom": -4.219, "structure_is_by_analogy": true}, {"formula": "CsF", "space_group": "Fm-3m", "share_of_atoms": 0.2, "formation_energy_eV_per_atom": -2.856, "structure_is_from": "the Materials Project"}], "energy_above_that_mixture_meV_per_atom": 62}, "structure": {"cell": {"a": 6.119, "c": 15.954}, "sites": [["Cs", "3a", 0, 0, 0], ["Na", "3a", 0, 0, 0.2347], ["Na", "3a", 0, 0, 0.7429], ["Np", "3a", 0, 0, 0.5304], ["F", "9b", 0.0009, 0.6426, 0.484], ["F", "9b", 0.1553, 0.3671, 0.3034]], "relaxed_in": "r²SCAN", "before_relaxation": {"source": "a calculated one from the Alexandria database", "space_group": "R3", "cell": {"a": 6.247, "c": 16.52}, "sites": [["Cs", "3a", 0, 0, 0], ["Na", "3a", 0, 0, 0.2251], ["Na", "3a", 0, 0, 0.7395], ["Np", "3a", 0, 0, 0.5303], ["F", "9b", 0.0034, 0.6607, 0.4746], ["F", "9b", 0.1385, 0.3649, 0.2928]]}}, "notes_on_the_results": {"notes": ["Through its 6 F, Na1 shares edges with 3 Np, and corners with 6 Na (Na–F–Na 136 to 161°). Through its 6 F, Na2 shares a face with 1 Np, and corners with 6 Na (Na–F–Na 136 to 161°) and 3 Np. Through its 6 F, Np shares a face with 1 Na, edges with 3 Na, and corners with 3 Na. That count leaves out Cs.", "The magnetic order is undecided, since the lowest states are too close to rank with confidence.", "The band gap is indirect, from the zone-boundary point k = (0, 0, 1.5) to Γ. Both edges of the gap belong to the majority spin. The least direct gap within one spin lies at the zone-boundary point k = (0, 0, 1.5). r²SCAN puts the filled 5f levels of neptunium too high and the empty ones too low, so the real gap may be much wider than r²SCAN's, as it was by 1.5 to 2 eV in our tests of three dioxides. Here k is in the reciprocal axes of the conventional cell."]}, "run_times": {"relaxation_and_ground_state": ["The learned potential PET-OMat, first guess at the structure, which DFT may not use (10 atoms): 7 s on 4 vCPUs (AMD EPYC).", "r²SCAN single point, 5 runs (spin-polarised): from 23 s (10 atoms, 50 k-points, light settings) to 78 s (20 atoms, 25 k-points, light settings) on 4 vCPUs (Intel Xeon), summing to 3.8 min.", "r²SCAN single point, 7 runs (spin-polarised): from 41 s (10 atoms, 8×8×8 k-mesh) to 17 min (40 atoms, 128 k-points) on 16 vCPUs (Intel Xeon), summing to 30 min.", "r²SCAN relaxation, 3 runs (spin-polarised): from 47 s (10 atoms, 4×4×4 k-mesh, 8 steps) to 3.5 min (40 atoms, 16 k-points, 2 steps) on 16 vCPUs, summing to 5.6 min.", "r²SCAN single point with band energies, 2 runs (10 atoms, 8×8×8 k-mesh, spin-polarised): 47 s (bands at 14 k-points) and 68 s (bands at 81 k-points) on 16 vCPUs (Intel Xeon).", "r²SCAN single point with band energies (10 atoms, 50 k-points, bands at 14 k-points, spin-polarised): 42 s on 4 vCPUs (Intel Xeon).", "r²SCAN+SOC single point with band energies, 2 runs (10 atoms, 50 k-points): 48 s (bands at 14 k-points) and 81 s (with a search for the band edges over many further k-points) on 16 vCPUs (Intel Xeon).", "Together these used 11 vCPU-hours."]}}